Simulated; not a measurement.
{"series": "The ions of BFₙ, in the gas", "what_changes": "the number of F ligands, n", "about": "These values are gathered from the members' own records, and the series may have further members that aren't given here. A pair of members is compared in the methods that have both. The methods disagree on it if two put it in opposite orders, each by more than any stated margin, and it's otherwise too close to tell if one is within that margin. Signs are counted likewise. A percentage is null where the mean size is within the margin. Agreement between methods doesn't show that they're right.", "quantities": [{"quantity": "the vertical ionisation energy, in eV", "methods_and_checks": ["Single points in PySCF, in a triple-zeta basis with diffuse functions (quadruple zeta for CCSD(T)), on ωB97X-D3(BJ) structures, with a shared spin–orbit shift and, unless the value is vertical, zero-point energy. A member may never have been made. The check that follows covers only the members that are marked as within it. On 58 measured vertical ionisation energies of main-group molecules (all closed-shell, and mostly halides, hydrides and organics), ωB97M-V is off by a mean of 0.14 eV (1.3%), which passes the limit of 3% that was set beforehand, as do its trends."], "members": [{"member": "BF", "note": "It's within the check.", "ωB97M-V": 11.16, "PBE0-D3(BJ)": 10.94, "r²SCAN-D4": 10.76, "B2GP-PLYP-D3(BJ)": 10.97, "CCSD(T)": 11.2}, {"member": "BF3", "note": "It's within the check. ωB97M-V is 0.55 eV from CCSD(T) for this value, so the main value is unsure.", "ωB97M-V": 15.53, "PBE0-D3(BJ)": 15.25, "r²SCAN-D4": 14.77, "B2GP-PLYP-D3(BJ)": 15.74, "CCSD(T)": 16.08}], "agreement": {"margin": 0.05, "all methods": {"on_each_member's_sign": {"agree": 2, "disagree": 0}, "on_each_pair's_order": {"agree": 1, "disagree": 0}}, "PBE0-D3(BJ) against ωB97M-V": {"on_each_member's_sign": {"agree": 2, "disagree": 0}, "on_each_pair's_order": {"agree": 1, "disagree": 0}, "mean_difference": -0.25, "mean_absolute_difference_as_percent_of_the_mean_size": 1.9, "mean_absolute_difference_in_changes_between_members_as_percent_of_their_mean_size": 1.4}, "r²SCAN-D4 against ωB97M-V": {"on_each_member's_sign": {"agree": 2, "disagree": 0}, "on_each_pair's_order": {"agree": 1, "disagree": 0}, "mean_difference": -0.58, "mean_absolute_difference_as_percent_of_the_mean_size": 4.3, "mean_absolute_difference_in_changes_between_members_as_percent_of_their_mean_size": 8.2}, "B2GP-PLYP-D3(BJ) against ωB97M-V": {"on_each_member's_sign": {"agree": 2, "disagree": 0}, "on_each_pair's_order": {"agree": 1, "disagree": 0}, "mean_difference": 0.01, "mean_absolute_difference_as_percent_of_the_mean_size": 1.5, "mean_absolute_difference_in_changes_between_members_as_percent_of_their_mean_size": 9.2}, "CCSD(T) against ωB97M-V": {"on_each_member's_sign": {"agree": 2, "disagree": 0}, "on_each_pair's_order": {"agree": 1, "disagree": 0}, "mean_difference": 0.295, "mean_absolute_difference_as_percent_of_the_mean_size": 2.2, "mean_absolute_difference_in_changes_between_members_as_percent_of_their_mean_size": 11.7}}}, {"quantity": "the adiabatic ionisation energy, in eV", "methods_and_checks": ["Single points in PySCF, in a triple-zeta basis with diffuse functions (quadruple zeta for CCSD(T)), on ωB97X-D3(BJ) structures, with a shared spin–orbit shift and, unless the value is vertical, zero-point energy. A member may never have been made. Each ion has the lowest form that any start reached. Other isomers weren't searched for, and may lie lower. The check that follows covers only the members that are marked as within it. On 34 measured adiabatic ionisation energies of main-group molecules (mostly small hydrides, halides and alkyls, and none of Ga, In, Sn or Zn), ωB97M-V is off by a mean of 0.16 eV (1.6%), which passes the limit of 3% that was set beforehand, as do its trends."], "members": [{"member": "BF", "note": "It's within the check.", "ωB97M-V": 11.09, "PBE0-D3(BJ)": 10.85, "r²SCAN-D4": 10.69, "B2GP-PLYP-D3(BJ)": 10.88, "CCSD(T)": 11.11}, {"member": "BF3", "note": "It's within the check. ωB97M-V's adiabatic ionisation energy is 0.49 eV (3%) below the measured value that our check had for this molecule. CCSD(T) is within 0.09 eV of it. ωB97M-V is 0.41 eV from CCSD(T) for this value, so the main value is unsure.", "ωB97M-V": 15.22, "PBE0-D3(BJ)": 15.07, "r²SCAN-D4": 14.8, "B2GP-PLYP-D3(BJ)": 15.46, "CCSD(T)": 15.62}], "agreement": {"margin": 0.05, "all methods": {"on_each_member's_sign": {"agree": 2, "disagree": 0}, "on_each_pair's_order": {"agree": 1, "disagree": 0}}, "PBE0-D3(BJ) against ωB97M-V": {"on_each_member's_sign": {"agree": 2, "disagree": 0}, "on_each_pair's_order": {"agree": 1, "disagree": 0}, "mean_difference": -0.195, "mean_absolute_difference_as_percent_of_the_mean_size": 1.5, "mean_absolute_difference_in_changes_between_members_as_percent_of_their_mean_size": 2.2}, "r²SCAN-D4 against ωB97M-V": {"on_each_member's_sign": {"agree": 2, "disagree": 0}, "on_each_pair's_order": {"agree": 1, "disagree": 0}, "mean_difference": -0.41, "mean_absolute_difference_as_percent_of_the_mean_size": 3.1, "mean_absolute_difference_in_changes_between_members_as_percent_of_their_mean_size": 0.5}, "B2GP-PLYP-D3(BJ) against ωB97M-V": {"on_each_member's_sign": {"agree": 2, "disagree": 0}, "on_each_pair's_order": {"agree": 1, "disagree": 0}, "mean_difference": 0.015, "mean_absolute_difference_as_percent_of_the_mean_size": 1.7, "mean_absolute_difference_in_changes_between_members_as_percent_of_their_mean_size": 10.9}, "CCSD(T) against ωB97M-V": {"on_each_member's_sign": {"agree": 2, "disagree": 0}, "on_each_pair's_order": {"agree": 1, "disagree": 0}, "mean_difference": 0.21, "mean_absolute_difference_as_percent_of_the_mean_size": 1.6, "mean_absolute_difference_in_changes_between_members_as_percent_of_their_mean_size": 9.2}}}, {"quantity": "the peak of the total cross section for ionisation by electrons, in Å²", "methods_and_checks": ["The binary-encounter-Bethe (BEB) model, on PySCF's Hartree–Fock orbitals with its threshold moved to DFT's ionisation energy, or on G₀W₀'s levels from ωB97X-D3(BJ). Both have core potentials beyond Ne. On 13 measured peak cross sections of main-group molecules (etchants, CO2 and halides of Si, Ga, Ge and Sn), BEB on Hartree–Fock's levels is off by a mean of 1.54 Å² (20.6%), and it misses the limits that were set beforehand (20% in values, 50% in their differences, and 85% of those with the right sign). On those 13, BEB on G₀W₀'s levels is off by 22.7%, and misses the limits too. On 7 more (alcohols, oxides of nitrogen and C2H2), which are too few to judge, the two are off by 12.5% and 20.6%, or 16.1% and 19.5% with a rough value for SiMe4."], "members": [{"member": "BF", "BEB on Hartree–Fock's levels": 2.71, "BEB on G₀W₀'s levels": 2.9}, {"member": "BF3", "BEB on Hartree–Fock's levels": 4.17, "BEB on G₀W₀'s levels": 4.78}], "agreement": {"BEB on G₀W₀'s levels against BEB on Hartree–Fock's levels": {"on_each_member's_sign": {"agree": 2, "disagree": 0}, "on_each_pair's_order": {"agree": 1, "disagree": 0}, "mean_difference": 0.4, "mean_absolute_difference_as_percent_of_the_mean_size": 11.6, "mean_absolute_difference_in_changes_between_members_as_percent_of_their_mean_size": 28.8}}}, {"quantity": "the mean static electronic polarisability, in Å³", "methods_and_checks": ["ωB97M-V without its VV10 term, in PySCF, with all electrons in x2c-TZVPPall and diffuse functions. The polarisability is the electronic part alone, from the dipole in small static fields. The check that follows covers only the members that are marked as within it. On 16 measured polarisabilities (of hydrides, halides, three metallocenes and OsO4), ωB97M-V is off by a mean of 0.31 Å³ (3.6%), which passes the limit of 6% that was set beforehand, as do its trends."], "members": [{"member": "BF", "note": "It's within the check.", "ωB97M-V": 3.04}, {"member": "BF3", "note": "It's within the check.", "ωB97M-V": 2.41}]}]}